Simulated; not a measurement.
{"series": "Loss of X from TiCl3X as a radical, in the gas", "what_changes": "the ligand X", "about": "These values are gathered from the members' own records, and the series may have further members that aren't given here. A pair of members is compared in the methods that have both. The methods disagree on it if two put it in opposite orders, each by more than any stated margin, and it's otherwise too close to tell if one is within that margin. Signs are counted likewise. A percentage is null where the mean size is within the margin. Agreement between methods doesn't show that they're right.", "quantities": [{"quantity": "the reaction's enthalpy at 298 K, in kJ/mol", "methods_and_checks": ["Single points, in Gaussian bases, on PBE0-D3(BJ) structures, with shared vibrational and spin–orbit terms. CCSD(T) is in a triple-zeta basis, with MP2's correction to quadruple zeta. A member may never have been made. The check that follows covers only the members that are marked as within it. On 30 measured transition metals' bond enthalpies (nearly all to F, Cl or methyl, and none of them to Zr or Hf), ωB97M-V is off by a mean of 18 kJ/mol (4.8%), and passes the marks that were set beforehand."], "members": [{"member": "TiCpCl3 (X = Cp)", "note": "ωB97M-V's reaction energy is 40 kJ/mol below CCSD(T)'s 346 (both electronic), so the main value is unsure.", "ωB97M-V": 289.5, "PBE0-D3(BJ)": 301.6, "r²SCAN-D4": 314.2, "ωB97M(2)": 332.1, "CCSD(T)": 329.9}, {"member": "Ti(allyl)Cl3 (X = allyl, allyl)", "note": "ωB97M-V's reaction energy is 31 kJ/mol below CCSD(T)'s 199 (both electronic), so the main value is unsure. The DFT code warned of allyl in CCSD(T) (reference not lowest), so that method's value is less sure.", "ωB97M-V": 158.4, "PBE0-D3(BJ)": 166.5, "r²SCAN-D4": 179.1, "ωB97M(2)": 187.5, "CCSD(T)": 189.4}, {"member": "TiHCl3 (X = H)", "ωB97M-V": 200.9, "PBE0-D3(BJ)": 198.5, "r²SCAN-D4": 225.3, "ωB97M(2)": 212.9, "CCSD(T)": 220.5}, {"member": "TiMeCl3 (X = Me)", "note": "It's within the check.", "ωB97M-V": 207.8, "PBE0-D3(BJ)": 213.1, "r²SCAN-D4": 226.3, "ωB97M(2)": 224.2, "CCSD(T)": 226.5}, {"member": "TiEtCl3 (X = Et)", "note": "It's within the check. ωB97M-V's reaction energy is 25 kJ/mol below CCSD(T)'s 229 (both electronic), so the main value is unsure.", "ωB97M-V": 194.1, "PBE0-D3(BJ)": 198.8, "r²SCAN-D4": 211.5, "ωB97M(2)": 213.7, "CCSD(T)": 219.4}, {"member": "Ti(nPr)Cl3 (X = nPr, propyl)", "note": "It's within the check. ωB97M-V's reaction energy is 27 kJ/mol below CCSD(T)'s 233 (both electronic), so the main value is unsure.", "ωB97M-V": 196.3, "PBE0-D3(BJ)": 201.1, "r²SCAN-D4": 213.9, "ωB97M(2)": 216.9, "CCSD(T)": 222.9}, {"member": "Ti(iPr)Cl3 (X = iPr, isopropyl)", "note": "It's within the check. ωB97M-V's reaction energy is 31 kJ/mol below CCSD(T)'s 224 (both electronic), so the main value is unsure.", "ωB97M-V": 183.9, "PBE0-D3(BJ)": 187.3, "r²SCAN-D4": 199.7, "ωB97M(2)": 206.3, "CCSD(T)": 214.6}, {"member": "Ti(nBu)Cl3 (X = nBu, butyl)", "note": "It's within the check. ωB97M-V's reaction energy is 27 kJ/mol below CCSD(T)'s 234 (both electronic), so the main value is unsure.", "ωB97M-V": 197.0, "PBE0-D3(BJ)": 202.0, "r²SCAN-D4": 214.9, "ωB97M(2)": 217.9, "CCSD(T)": 224.3}, {"member": "Ti(iBu)Cl3 (X = iBu, isobutyl)", "note": "It's within the check. ωB97M-V's reaction energy is 26 kJ/mol below CCSD(T)'s 234 (both electronic), so the main value is unsure.", "ωB97M-V": 197.8, "PBE0-D3(BJ)": 202.2, "r²SCAN-D4": 214.7, "ωB97M(2)": 218.6, "CCSD(T)": 224.2}, {"member": "Ti(tBu)Cl3 (X = tBu, tert-butyl)", "note": "It's within the check. ωB97M-V's reaction energy is 34 kJ/mol below CCSD(T)'s 222 (both electronic), so the main value is unsure.", "ωB97M-V": 178.4, "PBE0-D3(BJ)": 179.3, "r²SCAN-D4": 191.8, "ωB97M(2)": 202.7, "CCSD(T)": 212.5}, {"member": "Ti(CH2tBu)Cl3 (X = CH2tBu, neopentyl)", "note": "It's within the check. ωB97M-V's reaction energy is 27 kJ/mol below CCSD(T)'s 232 (both electronic), so the main value is unsure.", "ωB97M-V": 197.0, "PBE0-D3(BJ)": 201.9, "r²SCAN-D4": 213.8, "ωB97M(2)": 217.5, "CCSD(T)": 223.6}, {"member": "Ti(CH2SiMe3)Cl3 (X = CH2SiMe3, trimethylsilylmethyl)", "note": "It's within the check. ωB97M-V's reaction energy is 25 kJ/mol below CCSD(T)'s 254 (both electronic), so the main value is unsure.", "ωB97M-V": 220.4, "PBE0-D3(BJ)": 228.6, "r²SCAN-D4": 240.5, "ωB97M(2)": 241.9, "CCSD(T)": 245.8}, {"member": "Ti(CH2Ph)Cl3 (X = CH2Ph, benzyl)", "note": "It's within the check. ωB97M-V's reaction energy is 30 kJ/mol below CCSD(T)'s 200 (both electronic), so the main value is unsure.", "ωB97M-V": 162.3, "PBE0-D3(BJ)": 170.7, "r²SCAN-D4": 184.2, "ωB97M(2)": 187.6, "CCSD(T)": 192.0}, {"member": "Ti(CF3)Cl3 (X = CF3, trifluoromethyl)", "note": "It's within the check.", "ωB97M-V": 181.2, "PBE0-D3(BJ)": 176.8, "r²SCAN-D4": 203.0, "ωB97M(2)": 197.2, "CCSD(T)": 199.5}, {"member": "Ti(vinyl)Cl3 (X = vinyl, vinyl)", "ωB97M-V": 232.7, "PBE0-D3(BJ)": 240.1, "r²SCAN-D4": 254.8, "ωB97M(2)": 254.5, "CCSD(T)": 256.9}, {"member": "TiPhCl3 (X = Ph)", "note": "ωB97M-V's reaction energy is 28 kJ/mol below CCSD(T)'s 278 (both electronic), so the main value is unsure.", "ωB97M-V": 241.7, "PBE0-D3(BJ)": 248.7, "r²SCAN-D4": 261.8, "ωB97M(2)": 266.7, "CCSD(T)": 270.0}, {"member": "Ti(SiH3)Cl3 (X = SiH3, silyl)", "ωB97M-V": 155.5, "PBE0-D3(BJ)": 158.5, "r²SCAN-D4": 170.7, "ωB97M(2)": 171.8, "CCSD(T)": 173.6}, {"member": "Ti(SiMe3)Cl3 (X = SiMe3, trimethylsilyl)", "ωB97M-V": 181.0, "PBE0-D3(BJ)": 175.8, "r²SCAN-D4": 183.6, "ωB97M(2)": 192.4, "CCSD(T)": 198.4}, {"member": "Ti(SiCl3)Cl3 (X = SiCl3, trichlorosilyl)", "ωB97M-V": 157.8, "PBE0-D3(BJ)": 161.9, "r²SCAN-D4": 173.8, "ωB97M(2)": 179.7, "CCSD(T)": 180.3}, {"member": "Ti(GeH3)Cl3 (X = GeH3, germyl)", "note": "ωB97M-V's reaction energy is 29 kJ/mol below CCSD(T)'s 177 (both electronic), so the main value is unsure.", "ωB97M-V": 140.2, "PBE0-D3(BJ)": 153.3, "r²SCAN-D4": 170.1, "ωB97M(2)": 166.6, "CCSD(T)": 169.4}, {"member": "TiFCl3 (X = F)", "note": "It's within the check.", "ωB97M-V": 510.4, "PBE0-D3(BJ)": 516.2, "r²SCAN-D4": 559.7, "ωB97M(2)": 530.8, "CCSD(T)": 530.0}, {"member": "TiCl4 (X = Cl)", "note": "It's within the check. ωB97M-V is 6% from this reaction's measured enthalpy, which is 376 kJ/mol by the data of Hildenbrand, J. Phys. Chem. A 113, 1472 (2009), abstract; McBride, Zehe and Gordon, NASA/TP-2002-211556, Table B1. Either may be at fault.", "ωB97M-V": 351.7, "PBE0-D3(BJ)": 369.1, "r²SCAN-D4": 404.5, "ωB97M(2)": 377.9, "CCSD(T)": 374.2}, {"member": "TiCl3Br (X = Br)", "note": "It's within the check. ωB97M-V's reaction energy is 39 kJ/mol below CCSD(T)'s 330 (both electronic), so the main value is unsure.", "ωB97M-V": 274.0, "PBE0-D3(BJ)": 302.8, "r²SCAN-D4": 338.8, "ωB97M(2)": 316.0, "CCSD(T)": 312.7}, {"member": "TiCl3I (X = I)", "note": "It's within the check. ωB97M-V's reaction energy is 45 kJ/mol below CCSD(T)'s 269 (both electronic), so the main value is unsure.", "ωB97M-V": 190.4, "PBE0-D3(BJ)": 224.9, "r²SCAN-D4": 256.1, "ωB97M(2)": 240.3, "CCSD(T)": 235.6}, {"member": "TiCl3(NCO) (X = NCO, isocyanato)", "note": "ωB97M-V's reaction energy is 31 kJ/mol below CCSD(T)'s 402 (both electronic), so the main value is unsure.", "ωB97M-V": 361.8, "PBE0-D3(BJ)": 382.7, "r²SCAN-D4": 407.6, "ωB97M(2)": 394.2, "CCSD(T)": 393.3}, {"member": "TiCl3(NH2) (X = NH2, amido)", "ωB97M-V": 312.5, "PBE0-D3(BJ)": 320.0, "r²SCAN-D4": 341.3, "ωB97M(2)": 335.9, "CCSD(T)": 336.1}, {"member": "TiCl3(NHMe) (X = NHMe, methylamido)", "note": "ωB97M-V's reaction energy is 33 kJ/mol below CCSD(T)'s 340 (both electronic), so the main value is unsure.", "ωB97M-V": 295.5, "PBE0-D3(BJ)": 303.8, "r²SCAN-D4": 323.9, "ωB97M(2)": 325.2, "CCSD(T)": 328.8}, {"member": "TiCl3(NHEt) (X = NHEt, ethylamido)", "note": "ωB97M-V's reaction energy is 35 kJ/mol below CCSD(T)'s 345 (both electronic), so the main value is unsure.", "ωB97M-V": 298.0, "PBE0-D3(BJ)": 306.6, "r²SCAN-D4": 326.4, "ωB97M(2)": 328.8, "CCSD(T)": 333.3}, {"member": "TiCl3(NHiPr) (X = NHiPr, isopropylamido)", "note": "ωB97M-V's reaction energy is 36 kJ/mol below CCSD(T)'s 352 (both electronic), so the main value is unsure.", "ωB97M-V": 305.1, "PBE0-D3(BJ)": 313.7, "r²SCAN-D4": 333.3, "ωB97M(2)": 336.5, "CCSD(T)": 340.8}, {"member": "TiCl3(NHtBu) (X = NHtBu, tert-butylamido)", "note": "ωB97M-V's reaction energy is 36 kJ/mol below CCSD(T)'s 351 (both electronic), so the main value is unsure.", "ωB97M-V": 304.8, "PBE0-D3(BJ)": 313.4, "r²SCAN-D4": 331.8, "ωB97M(2)": 336.4, "CCSD(T)": 340.9}, {"member": "TiCl3(NMe2) (X = NMe2, dimethylamido)", "note": "ωB97M-V's reaction energy is 41 kJ/mol below CCSD(T)'s 333 (both electronic), so the main value is unsure.", "ωB97M-V": 280.7, "PBE0-D3(BJ)": 289.7, "r²SCAN-D4": 308.9, "ωB97M(2)": 316.2, "CCSD(T)": 321.5}, {"member": "TiCl3(NEtMe) (X = NEtMe, ethylmethylamido)", "note": "ωB97M-V's reaction energy is 42 kJ/mol below CCSD(T)'s 336 (both electronic), so the main value is unsure.", "ωB97M-V": 281.1, "PBE0-D3(BJ)": 290.3, "r²SCAN-D4": 308.8, "ωB97M(2)": 317.5, "CCSD(T)": 323.5}, {"member": "TiCl3(NEt2) (X = NEt2, diethylamido)", "note": "ωB97M-V's reaction energy is 44 kJ/mol below CCSD(T)'s 337 (both electronic), so the main value is unsure.", "ωB97M-V": 279.7, "PBE0-D3(BJ)": 289.1, "r²SCAN-D4": 307.0, "ωB97M(2)": 317.0, "CCSD(T)": 323.6}, {"member": "TiCl3(NC4H8) (X = NC4H8, pyrrolidino)", "note": "ωB97M-V's reaction energy is 43 kJ/mol below CCSD(T)'s 333 (both electronic), so the main value is unsure.", "ωB97M-V": 278.6, "PBE0-D3(BJ)": 286.8, "r²SCAN-D4": 305.8, "ωB97M(2)": 315.9, "CCSD(T)": 321.1}, {"member": "TiCl3(NSi2H6) (X = NSi2H6, disilylamido)", "note": "ωB97M-V's reaction energy is 39 kJ/mol below CCSD(T)'s 394 (both electronic), so the main value is unsure.", "ωB97M-V": 345.4, "PBE0-D3(BJ)": 354.5, "r²SCAN-D4": 370.4, "ωB97M(2)": 379.7, "CCSD(T)": 384.4}, {"member": "TiCl3(hmds) (X = hmds, bis(trimethylsilyl)amido)", "note": "ωB97M-V's reaction energy is 40 kJ/mol below CCSD(T)'s 396 (both electronic), so the main value is unsure.", "ωB97M-V": 345.4, "PBE0-D3(BJ)": 355.3, "r²SCAN-D4": 366.9, "ωB97M(2)": 380.3, "CCSD(T)": 385.7}, {"member": "TiCl3(OH) (X = OH, hydroxo)", "ωB97M-V": 406.2, "PBE0-D3(BJ)": 412.4, "r²SCAN-D4": 444.2, "ωB97M(2)": 430.3, "CCSD(T)": 430.4}, {"member": "TiCl3(OMe) (X = OMe, methoxo)", "note": "ωB97M-V's reaction energy is 39 kJ/mol below CCSD(T)'s 422 (both electronic), so the main value is unsure.", "ωB97M-V": 367.2, "PBE0-D3(BJ)": 373.1, "r²SCAN-D4": 400.6, "ωB97M(2)": 401.3, "CCSD(T)": 406.5}, {"member": "TiCl3(OEt) (X = OEt, ethoxo)", "note": "ωB97M-V's reaction energy is 42 kJ/mol below CCSD(T)'s 428 (both electronic), so the main value is unsure.", "ωB97M-V": 370.4, "PBE0-D3(BJ)": 376.4, "r²SCAN-D4": 403.5, "ωB97M(2)": 406.1, "CCSD(T)": 412.4}, {"member": "TiCl3(OiPr) (X = OiPr, isopropoxo)", "note": "ωB97M-V's reaction energy is 41 kJ/mol below CCSD(T)'s 434 (both electronic), so the main value is unsure.", "ωB97M-V": 382.0, "PBE0-D3(BJ)": 388.1, "r²SCAN-D4": 414.8, "ωB97M(2)": 417.3, "CCSD(T)": 422.7}, {"member": "TiCl3(OtBu) (X = OtBu, tert-butoxo)", "note": "ωB97M-V's reaction energy is 42 kJ/mol below CCSD(T)'s 440 (both electronic), so the main value is unsure.", "ωB97M-V": 386.7, "PBE0-D3(BJ)": 392.9, "r²SCAN-D4": 419.0, "ωB97M(2)": 422.9, "CCSD(T)": 428.7}, {"member": "TiCl3(OCH2CF3) (X = OCH2CF3, 2,2,2-trifluoroethoxo)", "note": "ωB97M-V's reaction energy is 40 kJ/mol below CCSD(T)'s 417 (both electronic), so the main value is unsure.", "ωB97M-V": 363.5, "PBE0-D3(BJ)": 369.0, "r²SCAN-D4": 396.9, "ωB97M(2)": 396.2, "CCSD(T)": 403.1}, {"member": "TiCl3(OPh) (X = OPh, phenoxo)", "note": "ωB97M-V's reaction energy is 37 kJ/mol below CCSD(T)'s 341 (both electronic), so the main value is unsure.", "ωB97M-V": 294.3, "PBE0-D3(BJ)": 307.4, "r²SCAN-D4": 332.2, "ωB97M(2)": 328.9, "CCSD(T)": 331.0}, {"member": "TiCl3(OSiH3) (X = OSiH3, siloxo)", "note": "ωB97M-V's reaction energy is 37 kJ/mol below CCSD(T)'s 481 (both electronic), so the main value is unsure.", "ωB97M-V": 433.1, "PBE0-D3(BJ)": 439.2, "r²SCAN-D4": 465.1, "ωB97M(2)": 464.9, "CCSD(T)": 470.6}, {"member": "TiCl3(OSiMe3) (X = OSiMe3, trimethylsiloxo)", "note": "ωB97M-V's reaction energy is 38 kJ/mol below CCSD(T)'s 494 (both electronic), so the main value is unsure.", "ωB97M-V": 445.8, "PBE0-D3(BJ)": 452.4, "r²SCAN-D4": 476.4, "ωB97M(2)": 478.5, "CCSD(T)": 484.2}, {"member": "TiCl3(SH) (X = SH, sulfanyl)", "note": "ωB97M-V's reaction energy is 27 kJ/mol below CCSD(T)'s 282 (both electronic), so the main value is unsure.", "ωB97M-V": 247.0, "PBE0-D3(BJ)": 266.1, "r²SCAN-D4": 295.1, "ωB97M(2)": 277.9, "CCSD(T)": 274.2}, {"member": "TiCl3(SMe) (X = SMe, methanethiolato)", "note": "ωB97M-V's reaction energy is 34 kJ/mol below CCSD(T)'s 279 (both electronic), so the main value is unsure.", "ωB97M-V": 233.4, "PBE0-D3(BJ)": 252.3, "r²SCAN-D4": 280.9, "ωB97M(2)": 268.6, "CCSD(T)": 267.0}, {"member": "TiCl3(StBu) (X = StBu, tert-butanethiolato)", "note": "ωB97M-V's reaction energy is 36 kJ/mol below CCSD(T)'s 286 (both electronic), so the main value is unsure.", "ωB97M-V": 240.3, "PBE0-D3(BJ)": 260.5, "r²SCAN-D4": 288.2, "ωB97M(2)": 277.0, "CCSD(T)": 276.4}, {"member": "TiCl3(O2CH) (X = O2CH, formato)", "note": "ωB97M-V's reaction energy is 34 kJ/mol below CCSD(T)'s 420 (both electronic), so the main value is unsure. CCSD(T) is unsure for O2CH, whose T1 diagnostic is 0.050. The DFT code warned of O2CH in CCSD(T) (other roots, reference not lowest), so that method's value is less sure.", "ωB97M-V": 366.8, "PBE0-D3(BJ)": 360.2, "r²SCAN-D4": 377.5, "ωB97M(2)": 393.4, "CCSD(T)": 401.3}, {"member": "TiCl3(OAc) (X = OAc, acetato)", "note": "ωB97M-V's reaction energy is 30 kJ/mol below CCSD(T)'s 417 (both electronic), so the main value is unsure. The DFT code warned of OAc in CCSD(T) (other roots, reference not lowest), so that method's value is less sure.", "ωB97M-V": 376.6, "PBE0-D3(BJ)": 371.5, "r²SCAN-D4": 390.9, "ωB97M(2)": 400.6, "CCSD(T)": 406.7}, {"member": "TiCl3(acac) (X = acac, acetylacetonato)", "note": "ωB97M-V's reaction energy is 34 kJ/mol below CCSD(T)'s 390 (both electronic), so the main value is unsure.", "ωB97M-V": 345.4, "PBE0-D3(BJ)": 360.4, "r²SCAN-D4": 392.8, "ωB97M(2)": 376.0, "CCSD(T)": 379.2}, {"member": "TiCl3(hfac) (X = hfac, hexafluoroacetylacetonato)", "note": "ωB97M-V's reaction energy is 36 kJ/mol below CCSD(T)'s 385 (both electronic), so the main value is unsure.", "ωB97M-V": 338.5, "PBE0-D3(BJ)": 354.9, "r²SCAN-D4": 387.9, "ωB97M(2)": 371.3, "CCSD(T)": 374.5}, {"member": "TiCl3(Me-amd) (X = Me-amd, N,N'-dimethylacetamidinato)", "note": "ωB97M-V's reaction energy is 40 kJ/mol below CCSD(T)'s 375 (both electronic), so the main value is unsure. The DFT code warned of Me-amd in CCSD(T) (reference not lowest), so that method's value is less sure.", "ωB97M-V": 322.0, "PBE0-D3(BJ)": 332.1, "r²SCAN-D4": 348.9, "ωB97M(2)": 357.2, "CCSD(T)": 362.3}, {"member": "TiCl3(iPr-amd) (X = iPr-amd, N,N'-diisopropylacetamidinato)", "note": "ωB97M-V's reaction energy is 41 kJ/mol below CCSD(T)'s 378 (both electronic), so the main value is unsure.", "ωB97M-V": 325.6, "PBE0-D3(BJ)": 336.6, "r²SCAN-D4": 349.1, "ωB97M(2)": 359.7, "CCSD(T)": 366.6}, {"member": "TiCl3(dmae) (X = dmae, 2-dimethylaminoethoxo)", "note": "ωB97M-V's reaction energy is 50 kJ/mol below CCSD(T)'s 475 (both electronic), so the main value is unsure.", "ωB97M-V": 410.1, "PBE0-D3(BJ)": 402.0, "r²SCAN-D4": 416.8, "ωB97M(2)": 447.0, "CCSD(T)": 459.7}, {"member": "TiCl3(dmp) (X = dmp, 3-dimethylaminopropyl)", "note": "ωB97M-V's reaction energy is 36 kJ/mol below CCSD(T)'s 308 (both electronic), so the main value is unsure.", "ωB97M-V": 258.3, "PBE0-D3(BJ)": 259.7, "r²SCAN-D4": 270.2, "ωB97M(2)": 285.6, "CCSD(T)": 294.0}], "agreement": {"margin": 4.0, "all methods": {"on_each_member's_sign": {"agree": 56, "disagree": 0}, "on_each_pair's_order": {"agree": 1424, "disagree": 49, "too_close_to_tell": 67}}, "PBE0-D3(BJ) against ωB97M-V": {"on_each_member's_sign": {"agree": 56, "disagree": 0}, "on_each_pair's_order": {"agree": 1460, "disagree": 17, "too_close_to_tell": 63}, "mean_difference": 8.05, "mean_absolute_difference_as_percent_of_the_mean_size": 3.3, "mean_absolute_difference_in_changes_between_members_as_percent_of_their_mean_size": 8.2}, "r²SCAN-D4 against ωB97M-V": {"on_each_member's_sign": {"agree": 56, "disagree": 0}, "on_each_pair's_order": {"agree": 1444, "disagree": 35, "too_close_to_tell": 61}, "mean_difference": 28.4, "mean_absolute_difference_as_percent_of_the_mean_size": 10.0, "mean_absolute_difference_in_changes_between_members_as_percent_of_their_mean_size": 14.9}, "ωB97M(2) against ωB97M-V": {"on_each_member's_sign": {"agree": 56, "disagree": 0}, "on_each_pair's_order": {"agree": 1466, "disagree": 8, "too_close_to_tell": 66}, "mean_difference": 28.9, "mean_absolute_difference_as_percent_of_the_mean_size": 10.2, "mean_absolute_difference_in_changes_between_members_as_percent_of_their_mean_size": 9.0}, "CCSD(T) against ωB97M-V": {"on_each_member's_sign": {"agree": 56, "disagree": 0}, "on_each_pair's_order": {"agree": 1465, "disagree": 12, "too_close_to_tell": 63}, "mean_difference": 32.7, "mean_absolute_difference_as_percent_of_the_mean_size": 11.6, "mean_absolute_difference_in_changes_between_members_as_percent_of_their_mean_size": 9.3}}}, {"quantity": "the length of the bond that breaks, in Å", "methods_and_checks": ["Relaxed in PBE0-D3(BJ), in the DFT code. On 33 measured gas-phase bond lengths, PBE0-D3(BJ) is off by a mean of 0.009 Å (0.5%), and passes the marks that were set beforehand."], "members": [{"member": "TiHCl3 (X = H)", "PBE0-D3(BJ)": 1.659}, {"member": "TiMeCl3 (X = Me)", "PBE0-D3(BJ)": 2.021}, {"member": "TiEtCl3 (X = Et)", "PBE0-D3(BJ)": 2.022}, {"member": "Ti(nPr)Cl3 (X = nPr, propyl)", "PBE0-D3(BJ)": 2.019}, {"member": "Ti(iPr)Cl3 (X = iPr, isopropyl)", "PBE0-D3(BJ)": 2.029}, {"member": "Ti(nBu)Cl3 (X = nBu, butyl)", "PBE0-D3(BJ)": 2.02}, {"member": "Ti(iBu)Cl3 (X = iBu, isobutyl)", "PBE0-D3(BJ)": 2.009}, {"member": "Ti(tBu)Cl3 (X = tBu, tert-butyl)", "PBE0-D3(BJ)": 2.042}, {"member": "Ti(CH2tBu)Cl3 (X = CH2tBu, neopentyl)", "PBE0-D3(BJ)": 2.022}, {"member": "Ti(CH2SiMe3)Cl3 (X = CH2SiMe3, trimethylsilylmethyl)", "PBE0-D3(BJ)": 1.994}, {"member": "Ti(CH2Ph)Cl3 (X = CH2Ph, benzyl)", "PBE0-D3(BJ)": 2.044}, {"member": "Ti(CF3)Cl3 (X = CF3, trifluoromethyl)", "PBE0-D3(BJ)": 2.132}, {"member": "Ti(vinyl)Cl3 (X = vinyl, vinyl)", "PBE0-D3(BJ)": 2.012}, {"member": "TiPhCl3 (X = Ph)", "PBE0-D3(BJ)": 2.015}, {"member": "Ti(SiH3)Cl3 (X = SiH3, silyl)", "PBE0-D3(BJ)": 2.555}, {"member": "Ti(SiMe3)Cl3 (X = SiMe3, trimethylsilyl)", "PBE0-D3(BJ)": 2.562}, {"member": "Ti(SiCl3)Cl3 (X = SiCl3, trichlorosilyl)", "PBE0-D3(BJ)": 2.553}, {"member": "Ti(GeH3)Cl3 (X = GeH3, germyl)", "PBE0-D3(BJ)": 2.579}, {"member": "TiFCl3 (X = F)", "PBE0-D3(BJ)": 1.731}, {"member": "TiCl4 (X = Cl)", "PBE0-D3(BJ)": 2.163}, {"member": "TiCl3Br (X = Br)", "PBE0-D3(BJ)": 2.311}, {"member": "TiCl3I (X = I)", "PBE0-D3(BJ)": 2.532}, {"member": "TiCl3(NCO) (X = NCO, isocyanato)", "PBE0-D3(BJ)": 1.849}, {"member": "TiCl3(NH2) (X = NH2, amido)", "PBE0-D3(BJ)": 1.839}, {"member": "TiCl3(NHMe) (X = NHMe, methylamido)", "PBE0-D3(BJ)": 1.829}, {"member": "TiCl3(NHEt) (X = NHEt, ethylamido)", "PBE0-D3(BJ)": 1.826}, {"member": "TiCl3(NHiPr) (X = NHiPr, isopropylamido)", "PBE0-D3(BJ)": 1.823}, {"member": "TiCl3(NHtBu) (X = NHtBu, tert-butylamido)", "PBE0-D3(BJ)": 1.828}, {"member": "TiCl3(NMe2) (X = NMe2, dimethylamido)", "PBE0-D3(BJ)": 1.826}, {"member": "TiCl3(NEtMe) (X = NEtMe, ethylmethylamido)", "PBE0-D3(BJ)": 1.823}, {"member": "TiCl3(NEt2) (X = NEt2, diethylamido)", "PBE0-D3(BJ)": 1.82}, {"member": "TiCl3(NC4H8) (X = NC4H8, pyrrolidino)", "PBE0-D3(BJ)": 1.82}, {"member": "TiCl3(NSi2H6) (X = NSi2H6, disilylamido)", "PBE0-D3(BJ)": 1.837}, {"member": "TiCl3(hmds) (X = hmds, bis(trimethylsilyl)amido)", "PBE0-D3(BJ)": 1.827}, {"member": "TiCl3(OH) (X = OH, hydroxo)", "PBE0-D3(BJ)": 1.748}, {"member": "TiCl3(OMe) (X = OMe, methoxo)", "PBE0-D3(BJ)": 1.718}, {"member": "TiCl3(OEt) (X = OEt, ethoxo)", "PBE0-D3(BJ)": 1.716}, {"member": "TiCl3(OiPr) (X = OiPr, isopropoxo)", "PBE0-D3(BJ)": 1.715}, {"member": "TiCl3(OtBu) (X = OtBu, tert-butoxo)", "PBE0-D3(BJ)": 1.71}, {"member": "TiCl3(OCH2CF3) (X = OCH2CF3, 2,2,2-trifluoroethoxo)", "PBE0-D3(BJ)": 1.738}, {"member": "TiCl3(OPh) (X = OPh, phenoxo)", "PBE0-D3(BJ)": 1.736}, {"member": "TiCl3(OSiH3) (X = OSiH3, siloxo)", "PBE0-D3(BJ)": 1.742}, {"member": "TiCl3(OSiMe3) (X = OSiMe3, trimethylsiloxo)", "PBE0-D3(BJ)": 1.724}, {"member": "TiCl3(SH) (X = SH, sulfanyl)", "PBE0-D3(BJ)": 2.254}, {"member": "TiCl3(SMe) (X = SMe, methanethiolato)", "PBE0-D3(BJ)": 2.231}, {"member": "TiCl3(StBu) (X = StBu, tert-butanethiolato)", "PBE0-D3(BJ)": 2.227}]}]}